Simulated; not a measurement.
{"formula": "ZrCoIr", "space_group": "Imma", "property": "magnetic moments under pressure", "method": {"name": "r²SCAN, from cells of slightly less and more volume with the shape and atoms relaxed, at 0 K", "program": "dft", "known_error": "In our tests of r²SCAN on three strongly magnetic metals, the net moment's fall with pressure was within 12% of the measured one in two of them, but three times too small in YFe₂, and in 29 crystals whose d ln m/d ln V was 1 or more, another meta-GGA found no magnetic order in half, and typically differed by a factor of two in the rest."}, "notes": ["The values leave out spin–orbit coupling.", "The remaining notes are on the crystal's structure and ground state.", "r²SCAN puts the magnetic metals Cr, Fe and Co too low in energy beside many of their compounds, so one that has been made can seem unstable, most of all where that element is among its competing phases.", "r²SCAN can give a metal moments that are too large, or that the real one lacks, and can choose the wrong order."], "caution": "Some of these results are doubtful; see the notes after them.", "structure": {"cell": {"a": 4.899, "b": 5.338, "c": 7.11}, "sites": [["Zr", "4e", 0, 0.25, 0.6196], ["Co", "4c", 0.25, 0.25, 0.25], ["Ir", "4a", 0, 0, 0]], "relaxed_in": "r²SCAN", "starting_structure": "a calculated one from the Alexandria database"}, "values": {"log_moment_slope_with_log_volume": 1.23, "hydrostatic_bulk_modulus_GPa": 208}, "ground_state": {"method": "r²SCAN", "program": "dft", "energy_above_hull_meV_per_atom": 60, "magnetic_order": "ferromagnetic"}, "notes_on_the_results": {"notes": ["With 2% less and more volume (steps of 0.02 in ln V), and the shape and atoms relaxed, in the same magnetic order, the pressure changes by +4.33 and −4.00 GPa, which is a bulk modulus of 208 GPa. Each 1% of volume changes a by 0.31%, b by 0.35% and c by 0.33%.", "The integral of the spin density's size, which is 0.74 μB per atom, changes by −2.54% when squeezed and by +2.38% when stretched, so d ln m/d ln V is 1.23. The net moment changes by −0.036 and +0.028 μB per formula unit.", "Its elastic constants didn't settle whether the structure is mechanically stable, and these results are for it with its symmetry kept."]}, "run_times": {"this_property": ["r²SCAN relaxation in a fixed cell, 6 runs (6 atoms, 10×10×10 k-mesh, spin-polarised): from 19 s to 31 s (both of those: 3 steps) on 16 vCPUs (AMD EPYC), summing to 2.2 min."]}}